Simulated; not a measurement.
{"formula": "PbSe6Br2", "space_group": "C2/m", "property": "electric field gradients and quadrupole couplings", "method": {"name": "r²SCAN+rVV10", "program": "dft", "known_error": "In our tests on 74 crystals, 83 quadrupole couplings of various elements lay typically 10% from the measured ones, and within 25% four times in five, though small ones can be far off."}, "notes": ["The gradients are for atoms at rest. Vzz is the tensor's principal value of largest size. A coupling is the size of eQVzz/h, for the isotope's tabulated quadrupole moment Q (Stone, IAEA, INDC(NDS)-0833, 2021). A site's number counts its element's sites in the structure's order.", "Spin–orbit coupling is left out, which can move the gradients at and beside Pb. In our tests it moved some heavy elements' by next to nothing, and Bi's in Bi₂Se₃ by over half.", "We haven't compared a gradient at Pb with measurement, so the known error doesn't cover it."], "caution": "The crystal's structure or ground state is in some doubt; see the notes after the results.", "structure": {"cell": {"a": 9.717, "b": 13.461, "c": 4.314, "beta": 103.29}, "sites": [["Pb", "2a", 0, 0, 0], ["Se", "4i", 0.3297, 0, 0.193], ["Se", "8j", 0.1247, 0.3589, 0.0958], ["Br", "4h", 0, 0.1545, 0.5]], "relaxed_in": "r²SCAN+rVV10", "starting_structure": "a calculated one, made by putting other elements into a structure from the Materials Project or the Crystallography Open Database and relaxing it with the learned potential PET-OMat"}, "values": {"sites": {"Pb": {"Vzz_1e21_V_per_m2": 2.83, "asymmetry": 0.67}, "Se1": {"Vzz_1e21_V_per_m2": -52.3, "asymmetry": 0.33}, "Se2": {"Vzz_1e21_V_per_m2": -63.1, "asymmetry": 0.24}, "Br": {"Vzz_1e21_V_per_m2": -9.54, "asymmetry": 0.13, "Vzz_axis": "at 89° to its shortest bond (to Pb)", "isotope": "79Br", "quadrupole_coupling_size_MHz": 71.2, "highest_NQR_line_MHz": 35.7}}}, "ground_state": {"method": "r²SCAN+rVV10", "program": "dft", "energy_above_hull_meV_per_atom": 64, "magnetic_order": "none"}, "notes_on_the_results": {"notes": ["By Löwdin's projections, Br's p orbital along the axis of Vzz holds 1.90 electrons, and the two across it 1.77 each on average. These counts move charge from anions to cations, so they compare only between sites with like neighbours, and to about 0.03 electron. In our tests an imbalance of under 0.2 electron followed the gradient poorly.", "The remaining notes are on the crystal's structure and ground state.", "The crystal's relaxation began in space group P-1 with 9 atoms in the primitive cell, and ended within 0.03 Å of the higher symmetry of space group C2/m.", "Spin–orbit coupling narrows the gap in r²SCAN+rVV10 little, if at all. In our tests on such compounds of Pb, Bi or Po, that gap was typically 20 to 30% narrower than HSE06's, which may itself be too wide."]}, "run_times": {"this_property": ["r²SCAN+rVV10 single point with electric field gradients (9 atoms, 160 k-points): 13 s on 16 vCPUs (Intel Xeon).", "r²SCAN+rVV10 single point (9 atoms, 160 k-points): 21 s on 16 vCPUs (Intel Xeon).", "Together these used 9.1 vCPU-minutes."]}}